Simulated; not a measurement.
{"formula": "BiGaTeO6", "space_group": "P312", "property": "point defect", "of": {"defect": "Mg on Ga's site"}, "method": {"name": "HSE06 supercell at one k-point, with the atoms held where r²SCAN left them after a search in PBEsol, and corrected for its size", "program": "VASP 6.6.1, with our DFT code for the band gap and the permittivities, and pydefect 0.10.1 for the correction", "known_error": "Only two deep acceptors' levels were checked, which were 0.06 and 0.13 eV deeper than measured."}, "notes": ["Charges from +1 to −1 were calculated, in a supercell of 72 atoms whose images lie 10.0 Å apart. There, at one mean-value k-point, away from Γ, VASP relaxed eight defect structures with PBEsol, and then, with r²SCAN, the best at each charge that the defect held. A relaxation stops, often at its first step in the second functional, once it is predicted to gain under 4 meV more in the first or 8 meV in the second, and that gain is counted. One that runs out of steps may have up to 50 meV left. The size correction (after Kumagai and Oba) uses a static permittivity of 22 to 29 by axis.", "Only the nearest neighbours are listed, so longer bonds may be left out.", "A shallow level's depth isn't the hybrid's own, since the model takes its mass and permittivity from the study in r²SCAN. In such a compound of Bi, HSE06's gap may be too wide as well as too narrow, and the levels' depths err with it.", "The remaining notes are on the crystal's structure and ground state.", "With spin–orbit coupling a gap in r²SCAN is usually too narrow, so it needn't be nearer the real one than the gap without."], "caution": "Some of these results are doubtful; see the notes after them.", "structure": {"cell": {"a": 5.163, "c": 5.01}, "sites": [["Bi", "1a", 0, 0, 0], ["Ga", "1d", "1/3", "2/3", 0.5], ["Te", "1f", "2/3", "1/3", 0.5], ["O", "6l", 0.3741, 0.0073, 0.2854]], "relaxed_in": "r²SCAN", "starting_structure": "a calculated one from the Open Quantum Materials Database"}, "values": {"host_band_gap_eV": 3.58, "stable_charges": [0, -1], "transition_levels": [{"charges": "0/-1", "above_valence_band_eV": 0.01, "below_conduction_band_eV": 3.57, "kind": "shallow acceptor"}]}, "ground_state": {"method": "r²SCAN", "program": "our DFT code", "energy_above_hull_meV_per_atom": 0, "magnetic_order": "none"}, "notes_on_the_results": {"notes": ["VASP then ran HSE06 on two of the defect's structures and on the perfect cell, with the atoms held. Those are the states that were stable in r²SCAN or might become so, and the hybrid hasn't tested any other charge. The valence-band top is the perfect cell's highest level, moved by r²SCAN's step from its k-point to the true top, and the gap of 3.6 eV is HSE06's by our DFT code. These values leave out spin–orbit coupling, which narrows the ground state's gap by 0.53 eV.", "As the Fermi level rises through the gap, the defect's charge goes from 0 to −1. (0/−1) is shallow: no deeper state of its hole was found, and a hydrogen-like model with a calculated band mass of 0.64 free-electron masses binds it by roughly 0.015 eV. No positive state was found to be stable in the gap.", "Counting from the valence-band top, the study from r²SCAN's energies, in the same gap, has (0/−1) shallow, about 0.015 eV from the valence-band top by a hydrogen-like model.", "At a charge of −1, it has 6 O at 2.04 Å, where Ga had 6 O at 1.98 Å.", "In HSE06 some of the charge is in a band at a charge of 0, so that state is left out.", "These further numbers aren't settled. A state at a charge of 0 isn't counted, since some of the charge is in a band. If it is counted, then by HSE06's own states, at 0 and −1, (0/−1) lies 0.06 eV above the valence-band top. The energy of so spread a hole depends on the cell. At its one k-point, the perfect crystal's highest filled level lies 0.18 eV below the valence-band top, and the hole gains up to 0.14 eV by exchange with itself.", "The remaining notes are on the crystal's structure and ground state.", "Without spin–orbit coupling, a wide gap in r²SCAN of an oxide of Bi is typically within about 10% of the measured edge of absorption."]}, "run_times": {"this_property": ["Our DFT code, r²SCAN single point (9 atoms, 96 k-points): 7 s on 4 vCPUs (AMD EPYC).", "Our DFT code, HSE06 single point with band energies (9 atoms, 96 k-points, bands at 3 k-points): 39 s on 16 vCPUs (AMD EPYC).", "Our DFT code, r²SCAN single point with band energies (9 atoms, 6×6×6 k-mesh, bands at 4 k-points): 10 s on 4 vCPUs (AMD EPYC).", "Our DFT code, r²SCAN DFPT Γ-point phonons, permittivity and Born charges with their ground state (9 atoms, 96 k-points, further k-points of its own for the field's response): 17 s on 16 vCPUs (AMD EPYC).", "pydefect, finite-size charge corrections, 12 runs: 2 to 3 s each on 4 vCPUs, summing to 31 s.", "Its runs, timed or not, include those on the perfect crystal, and the semilocal search for the defect's structures."]}}